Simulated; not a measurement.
{"formula": "V2CrNiIr2Al2", "space_group": "P-4m2", "property": "magnetic ground state among collinear orders", "method": {"name": "r²SCAN", "program": "dft", "known_error": "On metals of V to Ni other than oxides and halides in our tests, it told rightly whether a magnet has a net moment or is an antiferromagnet in 82 of 96, made strong magnets' net moments 14% too large on average, and gave moments to 13 of 22 that have no magnetic order. Its competing phases and elements may have used any of our builds. Put on one zero, their energies agreed within 0.13 meV per atom in nine of ten, but about one magnetic run in fifty ended in another state."}, "notes": ["The moments are spins alone, and a site's is that within a sphere whose radius is about 0.4 of its atom's shortest bond.", "A label such as Ir1 counts that element's sites, in the structure's order.", "The values with spin–orbit coupling rest on a further run, with no atom moved and the spins started along c. All the others leave it out.", "The polarisation is averaged over about 0.1 eV.", "Moments that are too large can reverse the polarisation's sign, as they do in iron.", "r²SCAN puts the magnetic metals Cr, Fe and Co too low in energy beside many of their compounds, so one that has been made can seem unstable, most of all where that element is among its competing phases.", "In our tests r²SCAN made most magnetic metals' net moments too large, a few by over half. A weak moment can be several times too large, and even a large one may not be real."], "values": {"magnetic_order": "ferrimagnetic", "kind_of_order_is_decided_in_this_method": true, "net_moment_μB_per_formula_unit": 1.03, "magnetisation_T": 0.11, "site_moments_μB": {"V": 0.98, "Cr": -1.59, "Ni": 0.61, "Ir1": -0.11, "Ir2": 0.1}, "spin_polarisation_at_fermi_level_percent": 23, "with_spin_orbit": {"sizes_of_spin_moments_μB": {"V": 0.96, "Cr": 1.56, "Ni": 0.59}, "net_spin_moment_μB_per_formula_unit": 0.99}, "without_it_on_the_same_k_points": {"sizes_of_spin_moments_μB": {"V": 0.97, "Cr": 1.58, "Ni": 0.6}, "net_spin_moment_μB_per_formula_unit": 1.01}}, "structure": {"cell": {"a": 4.167, "c": 6.041}, "sites": [["V", "2g", 0, 0.5, 0.2381], ["Cr", "1a", 0, 0, 0], ["Ni", "1c", 0.5, 0.5, 0.5], ["Ir", "1b", 0.5, 0.5, 0], ["Ir", "1d", 0, 0, 0.5], ["Al", "2g", 0, 0.5, 0.7391]], "relaxed_in": "r²SCAN", "starting_structure": "a calculated one from the Open Quantum Materials Database"}, "ground_state": {"method": "r²SCAN", "program": "dft", "energy_above_hull_meV_per_atom": 54}, "notes_on_the_results": {"notes": ["Spins are opposed in all of the Cr–V pairs at 2.53 Å and in none of the Ni–V pairs at 2.62 Å.", "This is the lowest state found from seven collinear starts. With the two compared states relaxed and with the full k-points, this state lies 28 meV per V or Cr or Ni atom below the state without moments."]}}